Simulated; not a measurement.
{"formula": "Y5Ga4", "space_group": "C2/m", "property": "phonon-limited electrical resistivity", "method": {"name": "An attempt at harmonic phonons and their coupling to each spin's electrons by linear response in PBEsol, without spin–orbit coupling", "program": "dft", "known_error": "It leaves out magnons and disorder of the spins, and in our tests it gave 0.24 to 0.79 times the measured resistivities of seven magnets that are ordered at 300 K, and Fe's current a polarisation of 21%, against 77% measured in a film (arXiv:2412.20531)."}, "notes": ["It's in PBEsol since we don't run r²SCAN's linear response on magnets."], "caution": "The crystal's structure or ground state is in some doubt; see the notes after the results.", "structure": {"cell": {"a": 10.882, "b": 4.41, "c": 10.051, "beta": 112.07}, "sites": [["Y", "2a", 0, 0, 0], ["Y", "4i", 0.1019, 0, 0.3918], ["Y", "4i", 0.2412, 0, 0.8224], ["Ga", "4i", 0.3865, 0, 0.3917], ["Ga", "4i", 0.4512, 0, 0.1673]], "relaxed_in": "r²SCAN", "starting_structure": "a calculated one from the Alexandria database"}, "values": {"resistivity_300K_microohm_cm": null}, "ground_state": {"method": "r²SCAN", "program": "dft", "energy_above_hull_meV_per_atom": 29, "magnetic_order": "ferromagnetic"}, "notes_on_the_results": {"notes": ["No value is given. PBEsol loses its moments, so the response would be of another state than the ground state's. Either state may be the real one.", "The remaining notes are on the crystal's structure and ground state.", "DFT often gives a metal weak moments that the real one lacks, so this one's may not be real."]}, "run_times": {"this_property": ["PBEsol single point, 2 runs (9 atoms): 21 s (50 k-points, spin-polarised) and 41 s (480 k-points) on 4 vCPUs (Intel Xeon).", "PBEsol single point (9 atoms, 480 k-points, spin-polarised): 30 s on 16 vCPUs (Intel Xeon).", "PBEsol relaxation (9 atoms, 200 k-points, 5 steps): 15 s on 16 vCPUs (Intel Xeon).", "Together these used 16 vCPU-minutes."]}}